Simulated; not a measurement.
{"formula": "SrCa2Mg2In2", "space_group": "R-3m", "property": "orbital make-up of the electronic states", "method": {"name": "r²SCAN, with Löwdin's projections of the states", "program": "our DFT code", "known_error": "In our tests on 61 crystals, our DFT code and VASP agreed within 0.05 eV on a centre and 1 point on a share nine times in ten, but another choice of orbitals often changes a share by 10 to 60% of itself, and typically moves a centre by 0.1 eV, or by 0.3 for an early metal's d and 0.7 for a metal's p."}, "notes": ["Our DFT code projects the states on free atoms' orbitals, made orthogonal by Löwdin's method, and our own script averages over energy, so counts and shares are approximate.", "A shell's centre is the mean energy of the middle 80% of its filled states, over all its element's atoms, and its marks are the means around their 10% and 90% points. Its count includes its share of the bonds, so a formally empty shell has one too.", "Energies are from the Fermi level, and states are counted down to −17 eV. A shell may have gaps between its marks, so its centre is a mean and needn't be a level. Weight in a distant band can pull a mark far out, and the centre too.", "Densities of states are of both spins, and are converged to about 5%, except beside narrow peaks and in dips. Those at the Fermi level are averaged over about 0.1 eV, so beside a steep edge they take in its tail.", "The rest of the states lies in shells that aren't named, such as most elements' outer s, or in no orbital, as between the atoms. Most metals' empty p shells aren't projected on, so their neighbours' counts and shares take in part of that weight.", "The empty d shells of Sr and Ca are projected on for the shares, and not for the counts.", "The d shells of Sr and Ca are wide enough to take in part of the neighbours' states, so their weight at the Fermi level can be too high.", "These states are calculated without spin–orbit coupling, which would split In 5p."], "values": {"filled_shells": {"In 5s": {"electrons_per_atom": 1.6, "centre_eV": -5.4, "lower_mark_eV": -6.2, "upper_mark_eV": -2.6}, "In 5p": {"electrons_per_atom": 4.0, "centre_eV": -1.28, "lower_mark_eV": -3.0, "upper_mark_eV": -0.3}}, "states_at_the_fermi_level_per_eV_per_atom": 0.25, "mean_states_per_eV_per_atom_in_ranges_from_the_fermi_level": {"−1.5 to 0 eV": 0.65, "−0.3 to 0 eV": 0.39, "0 to 0.3 eV": 0.27, "0 to 1.5 eV": 0.48}, "shares_at_the_fermi_level_percent": {"Ca 3d": 36, "In 5p": 31, "Sr 4d": 13, "the rest": 20}, "states_at_the_fermi_level_per_eV_per_atom_of_its_element": {"Sr 4d": 0.22, "Ca 3d": 0.31, "In 5s": 0.003, "In 5p": 0.26}}, "structure": {"cell": {"a": 5.096, "c": 29.238}, "sites": [["Sr", "3a", 0, 0, 0], ["Ca", "6c", 0, 0, 0.1307], ["Mg", "6c", 0, 0, 0.4076], ["In", "6c", 0, 0, 0.2519]], "relaxed_in": "r²SCAN", "starting_structure": "a calculated one from the Alexandria database"}, "ground_state": {"method": "r²SCAN", "program": "our DFT code", "energy_above_hull_meV_per_atom": 30, "magnetic_order": "none"}, "notes_on_the_results": {"notes": ["Within 1.5 eV of the Fermi level the density of states, per eV and atom and averaged over about 0.1 eV, is highest (1.01) at −0.40 eV. It stays above half of that from −1.13 to −0.23 eV. Within 1.5 eV of the Fermi level it is lowest (0.24) at −0.05 eV."]}, "run_times": {"this_property": ["Our DFT code, r²SCAN single point with density of states, 2 runs (7 atoms, 8×8×8 k-mesh, 15×15×15 k-mesh for the density of states): 25 to 26 s each on 16 vCPUs (AMD EPYC).", "Of these, the runs added for the analysis of the shells (methods run: r²SCAN) used 6.7 vCPU-minutes.", "Of these, the runs added for the analysis of the Fermi level (methods run: r²SCAN) used 6.9 vCPU-minutes.", "A calculation may also rest on runs that weren't added for it."]}}